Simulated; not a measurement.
{"material": "AlN with Hf on 6.25% of the cation sites and compensating vacancies on 2.08% of the cation sites, as a (0001) film at +1% biaxial strain", "series": ["AlN with 3 Hf on cation sites and 1 cation vacancy, in a cell of 48 formula units, as a film: the strain changes", "AlN with 3 X on cation sites and 1 cation vacancy, in a cell of 48 formula units, as a film at +1% strain: the element X changes"], "method": "Plane-wave PAW DFT in our DFT code, with static nuclei, in a neutral periodic cell of 48 formula units, Al44Hf3N48. Structures were searched with the learned potential PET-MAD, which also proposed the steps, and relaxed on r²SCAN+rVV10's forces at the k-point (¼, ¼, ¼). Values in r²SCAN, PBEsol and LDA are each relaxed again in that functional, on its own lattice, and HSE06's are single points on the r²SCAN+rVV10 structures. Energies, gaps and charges are taken on four k-points that include Γ, after a search for lower electronic states, which also tries spin in the main method, and in the others if the gap is narrow. A gap is between the last filled and the first empty level there, a defect's included. The smooth cutoff is centred at 570 eV, or 510 eV in HSE06. The film is a bulk cell with no surfaces, whose plane is held at this strain from the same composition's stress-free wurtzite phase (positive is tensile). Its height is free. The cations are in one fixed quasi-random arrangement. Coordinations are Hoppe's effective ones, with their weighted bond lengths. The dopants' and vacancies' sites aren't searched again in the reversed state, so it can differ in energy. Uniform reversal is a climbing elastic band on which the columns of atoms along c are held in step. The atoms are otherwise free. A barrier is its top over the starting state. That top wasn't tested for a second unstable direction, so a lower way may lie beside it. The polarisation is half the charge that a reversal moves along c, by Berry phases. Those phases, and the images' and the reversed state's energies, are at (¼, ¼, ¼). The steepest slope is the field along c at which the band's own path would run downhill throughout. Nothing is relaxed in a field, so it only estimates the intrinsic coercive field. Real films switch by nuclei and moving walls, at lower fields. The free path holds no atoms, and its barrier depends on the cell's size. It was searched with PET-MAD, on which its way between the saddles rests. The other methods have only the saddle that is highest in the main one.", "known_errors": ["The checks against measurements give mean differences, for r²SCAN+rVV10 unless another method is named. Our marks were set beforehand. A value's is in brackets, and changes between compositions or stresses have to be within 50% of their size, with 80% going the right way.", "The polarisation, against the remanent one of AlScN, AlBN, AlYN, AlGdN, GaScN and ZnMgO films: 7% off on 15 values (mark 10%); the changes are 37% off; 6 of 6 go the right way. This met our marks.", "The steepest slope of a uniform reversal's energy against its polarisation, in stress-free cells, against alloy films' coercive fields: 4.0 times as large on 9 values (mark 50%). This missed our marks. In clamped AlScN it's 6 times. Films switch by nuclei and moving walls.", "That slope's relative changes, against those of coercive fields: the changes are 39% off; 12 of 14 go the right way. This met our marks.", "Barriers have no measured values. Other dopants weren't checked, nor the effects of vacancies.", "VASP's r²SCAN+rVV10 differs by 1% on 6 barriers (of 228 meV per formula unit on average).", "In undoped crystals, on 24 barriers (of 409 meV per formula unit on average), the differences from the RPA are 3% for r²SCAN+rVV10, 4% for r²SCAN, 8% for PBEsol, 4% for LDA and 2% for HSE06.", "The free path is searched twice, the second time harder, and the lower sound one is kept. ", "Our DFT code warns that the Berry phases' mesh is coarse, but 2×2×4 k-points changed 7 polarisations by 0.2% at most.", "Another quasi-random arrangement of the dopants changed 12 uniform barriers by 4% on average, and 19 meV per formula unit at most."], "starting_state": {"r²SCAN+rVV10": {"a_A": 3.17, "c_A": 4.96, "c_over_a": 1.565, "mean_u": 0.3886, "least_and_most_buckling_of_a_column_A": [0.09, 0.61], "volume_per_cation_site_A3": 21.58, "by_element": {"Al": {"coordination": 4.0, "bond_A": 1.901, "bader_charge_e": 2.5}, "Hf": {"coordination": 4.2, "bond_A": 2.055, "bader_charge_e": 2.35}, "N": {"coordination": 3.9, "bond_A": 1.907, "bader_charge_e": -2.44}}, "mean_stress_in_the_plane_GPa": 4.2}, "gap_eV": {"r²SCAN+rVV10": 3.13, "HSE06": 3.86}}, "uniform_reversal": {"by the layered hexagonal structure": {"motion": "Each buckled layer flattens, and buckles the other way.", "barrier_meV_per_formula_unit": {"r²SCAN+rVV10": 286.0, "r²SCAN": 292.8, "PBEsol": 251.7, "LDA": 255.2, "HSE06": 285.3}, "polarisation_uC_per_cm2": {"r²SCAN+rVV10": 123.4, "r²SCAN": 123.4, "PBEsol": 122.0, "LDA": 123.8}, "steepest_slope_as_a_field_there_and_back_MV_per_cm": {"r²SCAN+rVV10": [25.7, 25.8], "r²SCAN": [26.3, 26.3], "PBEsol": [22.8, 22.8], "LDA": [23.5, 23.5]}, "reversed_state's_energy_meV_per_formula_unit": {"r²SCAN+rVV10": 2.1, "r²SCAN": 2.1, "PBEsol": 1.9, "LDA": 2.0}, "r²SCAN+rVV10": {"anions'_mean_travel_against_the_cations_A": 1.112, "effective_charge_of_an_anion_over_that_travel_e": -2.99, "images": {"charge_switched_uC_per_cm2": [0.0, 7.6, 19.2, 36.7, 60.2, 90.3, 123.8, 156.2, 185.9, 209.9, 227.5, 239.1, 246.8], "energy_meV_per_formula_unit": [0.0, 13.4, 51.1, 111.6, 185.3, 256.2, 286.0, 258.1, 189.6, 114.8, 53.7, 15.7, 2.1], "largest_force_left_eV_per_A": 0.03}}, "top": {"r²SCAN+rVV10": {"a_A": 3.17, "c_A": 4.425, "c_over_a": 1.396, "mean_u": 0.5, "least_and_most_buckling_of_a_column_A": [0.0, 0.01], "volume_per_cation_site_A3": 19.25, "by_element": {"Al": {"coordination": 3.7, "bond_A": 1.851, "bader_charge_e": 2.52}, "Hf": {"coordination": 4.5, "bond_A": 2.023, "bader_charge_e": 2.34}, "N": {"coordination": 3.6, "bond_A": 1.859, "bader_charge_e": -2.46}}, "mean_stress_in_the_plane_GPa": -22.7}, "gap_eV": {"r²SCAN+rVV10": 3.18, "HSE06": 3.93}}}}, "lowest_free_path_found": {"search": "PET-MAD relaxed 10 paths, towards 1 reversed state. The one that was kept, by its r²SCAN+rVV10 top, began as the route by the layered hexagonal structure, taken by single columns. It has 23 high summits in PET-MAD, of which r²SCAN+rVV10 refined 1.", "barrier_meV_per_formula_unit": {"r²SCAN+rVV10": 77.1, "r²SCAN": 74.1, "PBEsol": 74.7, "LDA": 77.7, "HSE06": 74.5}, "r²SCAN+rVV10": {"barrier_eV_per_cell": 3.7, "barrier_over_the_lowest_uniform_one": 0.27, "columns_at_the_top": {"under a fifth of the way": 16, "on their way": 2, "over four fifths of the way": 6}}, "top": {"r²SCAN+rVV10": {"a_A": 3.17, "c_A": 5.019, "c_over_a": 1.583, "mean_u": 0.4536, "least_and_most_buckling_of_a_column_A": [-0.65, 0.63], "volume_per_cation_site_A3": 21.84, "by_element": {"Al": {"coordination": 3.9, "bond_A": 1.893, "bader_charge_e": 2.5}, "Hf": {"coordination": 4.2, "bond_A": 2.054, "bader_charge_e": 2.35}, "N": {"coordination": 3.8, "bond_A": 1.9, "bader_charge_e": -2.44}}, "mean_stress_in_the_plane_GPa": 2.7}, "gap_eV": {"r²SCAN+rVV10": 3.06, "HSE06": 3.82}}}, "changes": {"from": "AlN with Hf on 6.25% of the cation sites and compensating vacancies on 2.08% of the cation sites, as a (0001) film at 0% biaxial strain", "the barrier to uniform reversal by the layered hexagonal structure, in meV per formula unit": {"r²SCAN+rVV10": -66.8, "r²SCAN": -65.5, "PBEsol": -65.1, "LDA": -68.0, "HSE06": -65.7, "methods_agree_on_the_sign": "yes"}, "the barrier on the lowest free path found, in meV per formula unit": {"r²SCAN+rVV10": -3.5, "r²SCAN": -3.1, "PBEsol": -3.8, "LDA": -4.0, "HSE06": -3.2, "methods_agree_on_the_sign": "yes"}, "the polarisation that reverses by the layered hexagonal structure, in μC/cm²": {"r²SCAN+rVV10": -4.9, "r²SCAN": -4.8, "PBEsol": -5.1, "LDA": -5.3, "methods_agree_on_the_sign": "yes"}}, "r²SCAN+rVV10_structure_at_the_top_by_the_layered_hexagonal_structure": {"cell_A": [[9.509, 0.0, 0.0], [0.0, 10.981, 0.0], [0.0, 0.0, 8.851]], "fractional_positions": {"Al": "0.9977 0.0008 0.9713; 0.1652 0.2531 0.9749; 0.0021 0.1667 0.2203; 0.1647 0.4192 0.2210; 0.9960 0.9999 0.4716; 0.1652 0.2552 0.4680; 0.0031 0.1676 0.7226; 0.1622 0.4183 0.7221; 0.9985 0.5009 0.9724; 0.1636 0.7468 0.9708; 0.9984 0.6675 0.2208; 0.1626 0.9134 0.2103; 0.9976 0.5004 0.4708; 0.1617 0.7446 0.4727; 0.9986 0.6648 0.7225; 0.1616 0.9146 0.7329; 0.3327 0.9985 0.9719; 0.5030 0.2491 0.9826; 0.3310 0.1686 0.2103; 0.5015 0.4166 0.2209; 0.5040 0.2517 0.4591; 0.3301 0.1661 0.7334; 0.3314 0.5037 0.9826; 0.5045 0.7450 0.9376; 0.3323 0.6714 0.2214; 0.5013 0.9169 0.2072; 0.3315 0.5041 0.4606; 0.5079 0.7435 0.5101; 0.3264 0.6720 0.7230; 0.5022 0.9180 0.7345; 0.6697 0.9996 0.9702; 0.8348 0.2498 0.9726; 0.6699 0.1652 0.2198; 0.8345 0.4132 0.2210; 0.6710 0.9986 0.4722; 0.8349 0.2486 0.4703; 0.6709 0.1634 0.7226; 0.8390 0.4124 0.7221; 0.6726 0.5053 0.9467; 0.8277 0.7480 0.9359; 0.8359 0.9178 0.2202; 0.6737 0.5045 0.4965; 0.8282 0.7483 0.5075; 0.8360 0.9189 0.7227", "Hf": "0.3340 0.9979 0.4713; 0.4956 0.4156 0.7216; 0.6672 0.6684 0.2220", "N": "0.0014 0.0022 0.2193; 0.1668 0.2522 0.2195; 0.0033 0.1666 0.4712; 0.1658 0.4198 0.4667; 0.0022 0.0036 0.7238; 0.1685 0.2529 0.7236; 0.0017 0.1675 0.9718; 0.1668 0.4185 0.9766; 0.9979 0.5005 0.2208; 0.1645 0.7484 0.2196; 0.9957 0.6645 0.4743; 0.1540 0.9092 0.4699; 0.9998 0.4986 0.7226; 0.1618 0.7514 0.7241; 0.9966 0.6659 0.9691; 0.1656 0.9160 0.9731; 0.3317 0.0009 0.2182; 0.4999 0.2488 0.2189; 0.3338 0.1793 0.4693; 0.5009 0.4189 0.4715; 0.3294 0.0001 0.7239; 0.5006 0.2348 0.7231; 0.3329 0.1669 0.9742; 0.4995 0.4175 0.9711; 0.3347 0.5017 0.2222; 0.4880 0.7581 0.2217; 0.3337 0.6694 0.4724; 0.5125 0.9093 0.4742; 0.3176 0.5088 0.7213; 0.4890 0.7548 0.7246; 0.3331 0.6681 0.9720; 0.5005 0.9171 0.9673; 0.6670 0.9994 0.2187; 0.8361 0.2474 0.2222; 0.6672 0.1657 0.4678; 0.8347 0.4138 0.4732; 0.6683 0.9999 0.7239; 0.8357 0.2462 0.7208; 0.6684 0.1667 0.9748; 0.8345 0.4148 0.9701; 0.6683 0.4863 0.2211; 0.8453 0.7579 0.2218; 0.6683 0.6650 0.4638; 0.8338 0.9165 0.4738; 0.6777 0.4965 0.7223; 0.8417 0.7560 0.7217; 0.6667 0.6666 0.9806; 0.8339 0.9162 0.9692"}}, "run_times": ["one route's r²SCAN+rVV10 relaxations and elastic bands in our DFT code, with starts and steps from PET-MAD (95 atoms): 563 s on 8 vCPUs (AMD EPYC 9755).", "a search for paths with PET-MAD, and its r²SCAN+rVV10 saddles in our DFT code, 2 runs (95 atoms): 2,741 to 6,862 s each on 16 vCPUs (AMD EPYC 9755).", "r²SCAN+rVV10 single points in our DFT code, with a search for lower electronic states and Bader charges (95 atoms): 391 s on 8 vCPUs (AMD EPYC 9755).", "the phases, bands and saddle relaxed again in r²SCAN, in our DFT code, with steps from PET-MAD (95 atoms): 416 s on 8 vCPUs (AMD EPYC 9755).", "r²SCAN single points in our DFT code, with a search for lower electronic states (95 atoms): 159 s on 8 vCPUs (AMD EPYC 9755).", "the phases, bands and saddle relaxed again in PBEsol, in our DFT code, with steps from PET-MAD (95 atoms): 298 s on 8 vCPUs (AMD EPYC 9755).", "PBEsol single points in our DFT code, with a search for lower electronic states (95 atoms): 43 s on 8 vCPUs (AMD EPYC 9755).", "the phases, bands and saddle relaxed again in LDA, in our DFT code, with steps from PET-MAD (95 atoms): 385 s on 8 vCPUs (AMD EPYC 9755).", "LDA single points in our DFT code, with a search for lower electronic states (95 atoms): 51 s on 8 vCPUs (AMD EPYC 9755).", "HSE06 single points in our DFT code, with a search for lower electronic states (95 atoms): 24 s on one H100.", "r²SCAN+rVV10 single points in our DFT code, with a search for lower electronic states and Berry phases (95 atoms): 368 s on 8 vCPUs (AMD EPYC 9755).", "r²SCAN single points in our DFT code, with a search for lower electronic states and Berry phases (95 atoms): 424 s on 8 vCPUs (AMD EPYC 9755).", "PBEsol single points in our DFT code, with a search for lower electronic states and Berry phases (95 atoms): 109 s on 8 vCPUs (AMD EPYC 9755).", "LDA single points in our DFT code, with a search for lower electronic states and Berry phases (95 atoms): 94 s on 8 vCPUs (AMD EPYC 9755)."]}